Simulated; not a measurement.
{"step": "PF3* → PF2* + F*", "face": "NiAl(110)", "about": "Part of a network of reactions for the thermal atomic layer deposition of NiAl on itself. The slab was cut from the crystal at rev-vdW-DF2's lattice (a = 2.881 Å), and is 6.2 Å thick, with its lowest 50% of atoms held and Al and Ni outermost. In rev-vdW-DF2 it had the lowest surface energy of 8 endings of 5 low-index faces that aren't polar, each in its smallest cell, at chemical potentials midway between those of the film's equilibria with its two neighbouring solids. In rev-vdW-DF2's tests of this slab with Cl, CO and an adatom, a finer k-mesh than the energies' moved an energy of adsorption by up to 0.02 eV (1.2%), a wider cell (where the site was the same) by 0.01 eV (1.1%), and more held layers by 0.04 eV (2.9%), where the percentages are of those energies' mean size.", "method": "Plane-wave PAW DFT in our DFT code. rev-vdW-DF2 made the structures and vibrations, from starts that learned potentials proposed, and r²SCAN+rVV10, optB88-vdW and RPBE are single points on those structures. optB88-vdW is close kin to rev-vdW-DF2, so their agreement shows little, and RPBE has no dispersion, so it binds large fragments too weakly. A star marks what is adsorbed. Each fragment is alone in its cell on a clean face, where a film that grows is crowded and rough. Energies are electronic, with no zero-point energy unless they say so. The slab is Al32Ni32, with its lowest 32 atoms held, in a cell of 0.94 nm² by 22.5 Å, with a dipole correction. Its k-mesh is 2×2 shifted for structures and 3×3 for energies, which are extrapolated from a Gaussian smearing of 0.2 eV. Each energy had a search for lower electronic states. rev-vdW-DF2's also tested for a magnet, and the other methods have spin only where it found one. Wavenumbers are with the slab held still, so by the reduced mass the stretch of a bond to one of its atoms is too low, by up to about half where that atom is much the lighter. Reactants and products are each at their lowest found, and apart, from runs that aren't among those timed here. Free molecules and solids were relaxed in rev-vdW-DF2 too, in cells and meshes of their own, and each method has one cutoff for them and the slab. Atoms count as bonded within 1.22 times the sum of their covalent radii plus 0.1 Å, and hollows of different stacking aren't told apart.", "search": "The learned potential PET-MAD began 18 scans and 40 guesses with the bonds half made, and refined the lowest, which it also tried at 24 other places. Another learned potential climbed from 32 copies of the lowest tops. DFT tried 2 of the lowest paths, and a lower one may exist. Moves between sites and conformers are taken to be faster than the step. One calculator jumped between all these structures, which is the likely cause of any warning on its trajectory's energy.", "known_errors": ["Against 15 barriers of small molecules on Ru, Rh, Ir and NiAl, derived from measurements (three are those of functionals that match molecular beams, one of them RPBE), the mean absolute error was 0.41 eV (46% of the mean size) in rev-vdW-DF2, 0.50 (55%) in r²SCAN+rVV10, 0.35 (39%) in optB88-vdW and 0.16 (18%) in RPBE. On average rev-vdW-DF2 put the 7 from the gas 0.56 eV (77%) too low, the 5 splittings on the surface 0.29 eV (31%) too low and the 3 recombinations 0.28 eV (22%) too high. In rev-vdW-DF2, 29 differences between them of over 0.2 eV (0.87 on average) were 58% off, and 86% had the right sign. So rev-vdW-DF2 missed our pass mark (0.2 eV and 25%, with differences under 50% off and 85% right in sign). RPBE met it. Trends between faces are barely tested. No measured case had a halogen, a precursor or a large ligand, or was on Mo or a silicide.", "A random 162 steps were searched again on PET-MAD alone, about three times as hard and from another seed. In rev-vdW-DF2 its top was over 0.1 eV lower (about 14% of a typical barrier) in 24, and that much higher in 11. Only 10 of the lower ones were converged saddles that lead to the products, and those were at most 0.5 eV lower.", "As a test of the program alone, VASP made r²SCAN+rVV10 single points on the same structures for 1099 steps of smaller fragments without spin. Its barriers differed from our DFT code's by a mean 0.004 eV (0.6% of their mean size), and by at most 0.03."], "outcome": "The top is a saddle that was converged on DFT's forces, with a negative curvature along its mode. DFT relaxations from its two sides gave the structures before and after it. Those could stop at 0.05 eV/Å, so either may be a shelf and no true minimum.", "top_above_the_reactants_eV": {"rev-vdW-DF2": 0.68, "r²SCAN+rVV10": 0.84, "optB88-vdW": 0.62, "RPBE": 0.8, "range": "0.22 eV, 30% of their mean size (0.22 eV without RPBE)"}, "top_above_the_free_molecule_eV": {"rev-vdW-DF2": -0.36, "r²SCAN+rVV10": -0.55, "optB88-vdW": -0.39, "RPBE": 0.3, "range": "0.85 eV, 213% of their mean size (0.19 eV without RPBE)", "signs": "differ, but only by RPBE's"}, "reaction_energy_eV": {"rev-vdW-DF2": -0.15, "r²SCAN+rVV10": -0.08, "optB88-vdW": -0.19, "RPBE": -0.08, "range": "0.11 eV, 88% of their mean size (0.11 eV without RPBE)", "signs": "agree"}, "rates": {"about": "By transition-state theory, at kT/h over the highest in free energy of the top and the two sides, with no tunnelling, diffusion or count of equivalent paths. Where two fragments meet, a constant is per site, and is to be multiplied by both coverages. The adsorbate's atoms vibrate harmonically on a rigid slab, with imaginary modes and those under 50 cm⁻¹ raised to that, which understates the entropy of what is loosely bound.", "°C": [200, 300, 400], "forward": {"rev-vdW-DF2_zero_point_change_to_the_top_eV": -0.06, "rev-vdW-DF2_prefactor_over_the_top_at_300_°C_per_s": "1.0e+13", "log10_rate_constant_per_s": {"rev-vdW-DF2": [6.3, 7.6, 8.4], "r²SCAN+rVV10": [4.6, 6.2, 7.2], "optB88-vdW": [6.9, 8.0, 8.8], "RPBE": [5.1, 6.5, 7.5], "range": [2.3, 1.8, 1.6], "range_without_RPBE": [2.3, 1.8, 1.6]}}, "backward": {"rev-vdW-DF2_zero_point_change_to_the_top_eV": -0.01, "rev-vdW-DF2_prefactor_over_the_top_at_300_°C_per_s": "5.9e+12", "log10_rate_constant_per_s": {"rev-vdW-DF2": [4.0, 5.6, 6.7], "r²SCAN+rVV10": [3.1, 4.8, 6.0], "optB88-vdW": [4.3, 5.8, 6.8], "RPBE": [3.5, 5.1, 6.3], "range": [1.2, 1.0, 0.8], "range_without_RPBE": [1.2, 1.0, 0.8]}}, "from_the_gas": {"about": "Of an ideal gas that is trapped at every collision, and then either leaves or takes this step, on 15 sites a nm².", "collisions_per_site_and_s_at_10_Pa": [8600.0, 7800.0, 7200.0], "log10_chance_per_collision": {"rev-vdW-DF2": [-0.3, -0.6, -0.9], "r²SCAN+rVV10": [0.0, 0.0, -0.1], "optB88-vdW": [-0.2, -0.4, -0.7], "RPBE": [-7.0, -6.3, -5.7], "range": [7.0, 6.3, 5.6], "range_without_RPBE": [0.3, 0.6, 0.8]}}}, "in_rev-vdW-DF2": {"apart": {"PF3*": "P to 1 Ni", "F*": "F to 1 Al", "PF2*": "P to 2 Al and 2 Ni"}, "along_the_path": {"before": {"eV_against_the_top_on_the_structures_mesh": -0.65, "parting_P2–F3_Å": 1.59, "bonded": "P to 1 Ni"}, "top": {"eV_against_the_top_on_the_structures_mesh": 0.0, "parting_P2–F3_Å": 2.39, "bonded": "P to 1 Ni; F to 1 Al"}, "after": {"eV_against_the_top_on_the_structures_mesh": -0.61, "parting_P2–F3_Å": 3.57, "bonded": "P to 1 Al and 1 Ni; F to 1 Al"}}, "at_the_top": {"bonds_to_the_slab_Å": {"P2–Ni(s)": [2.02], "F3–Al(s)": [1.76]}, "own_bonds_Å": {"F1–P2": 1.58, "P2–F4": 1.58}, "bader_charge_e": -0.78, "bader_charges_e": {"F1": -0.78, "P2": 1.64, "F3": -0.86, "F4": -0.78}, "work_function_eV": {"clean": 4.89, "with_it": 5.13}, "d_band_centre_of_the_bonded_atoms_when_clean_eV": -1.53, "largest_move_of_a_slab_atom_Å": 0.28, "wavenumbers_cm-1": "154i 44 66 76 137 145 174 217 399 482 801 822", "structure_Å": "F1 0.00 0.00 3.03; P2 -1.12 -0.33 1.97; F3 -0.26 -2.56 2.02; F4 -2.19 -0.88 3.00; Ni(s) -1.09 -0.20 -0.05; Al(s) -0.19 -2.65 0.27"}}, "notes": ["No barrier was sought between the gas and its adsorbed state."], "run_times": ["a search for a fragment's poses with the learned potential PET-MAD (68 atoms): 494 s on 16 vCPUs (AMD EPYC).", "a search for a step's saddles with the learned potential PET-MAD (68 atoms): 988 s on 16 vCPUs (AMD EPYC).", "rev-vdW-DF2 search for a saddle and its ends in our DFT code, with the learned potential PET-MAD choosing the steps (68 atoms): 620 s on 16 vCPUs (AMD EPYC).", "rev-vdW-DF2 relaxation of a slab in our DFT code (64 atoms): 23 s on 16 vCPUs (AMD EPYC).", "rev-vdW-DF2 single point on a slab in our DFT code, with a search for lower electronic states, 3 runs (64 to 68 atoms): 11 to 202 s each on 16 vCPUs (AMD EPYC).", "r²SCAN+rVV10 single point on a slab in our DFT code, with a search for lower electronic states, 2 runs (64 to 68 atoms): 71 to 126 s each on 16 vCPUs (AMD EPYC).", "optB88-vdW single point on a slab in our DFT code, with a search for lower electronic states, 2 runs (64 to 68 atoms): 18 to 37 s each on 16 vCPUs (AMD EPYC).", "RPBE single point on a slab in our DFT code, with a search for lower electronic states, 2 runs (64 to 68 atoms): 17 to 28 s each on 16 vCPUs (AMD EPYC).", "searches for saddles and their ends with a learned potential, and not DFT (68 atoms): 5 s on one shared H100.", "rev-vdW-DF2 force constants of an adsorbate by finite differences in our DFT code (68 atoms): 165 s on 16 vCPUs (AMD EPYC)."]}